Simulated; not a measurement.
{"formula": "PrFe4Sb12", "space_group": "Im-3", "property": "altermagnetism and spin splitting", "method": {"name": "r²SCAN", "program": "our DFT code", "known_error": "Its classing of a given order agreed with a second analysis for all 137 antiferromagnets in our tests, so it is as sure as the calculated order and structure."}, "notes": ["In the calculated order, spins are opposed in all of the Fe–Fe pairs at 4.59 Å and in none at 6.49 Å. The real crystal's pattern can be another.", "The class leaves out the moments of the 4f electrons that are held in the core, and so holds only while those have no order of their own.", "The values leave out spin–orbit coupling.", "The remaining notes are on the crystal's structure and ground state.", "Pr is calculated as trivalent, with its 4f electrons held in the core, so their moment and levels are left out. Its PAW file is pslibrary's, regenerated with an added f projector that was set by agreement with VASP.", "r²SCAN puts the magnetic metals Cr, Fe and Co too low in energy beside many of their compounds, so one that has been made can seem unstable, most of all where that element is among its competing phases.", "The ground state's values with spin–orbit coupling are our DFT code's without it, plus the changes that VASP finds in r²SCAN, since our DFT code can't add it with our PAW files that hold 4f electrons in the core.", "r²SCAN can give a metal moments that are too large, or that the real one lacks, and can choose the wrong order."], "structure": {"cell": {"a": 9.18}, "sites": [["Pr", "2a", 0, 0, 0], ["Fe", "8c", 0.25, 0.25, 0.25], ["Sb", "24g", 0, 0.1608, 0.3358]], "relaxed_in": "r²SCAN", "starting_structure": "a calculated one from the Materials Project"}, "values": {"is_altermagnet_without_4f_moments": false, "largest_spin_moment_within_a_sphere_without_4f_moments_μB": 1.23, "best_other_order_less_best_altermagnet_meV_per_magnetic_atom": -17}, "ground_state": {"method": "r²SCAN", "program": "our DFT code", "energy_above_hull_meV_per_atom": 60, "magnetic_order_without_4f_moments": "antiferromagnetic"}, "notes_on_the_results": {"notes": ["It isn't an altermagnet, since a translation takes one spin's atoms to the other's, which makes the two spins' bands the same at every k-point. Of the orders that were searched, the best altermagnet lies 17 meV per Fe higher. That compares the best order of each sort on the structure and k-points of the search's rougher runs, and so leaves out what each gains by relaxing."]}}